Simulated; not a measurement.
{"formula": "CoGa2Se4", "space_group": "I-4", "property": "altermagnetism and spin splitting", "method": {"name": "r²SCAN", "program": "dft", "known_error": "Its classing of a given order agreed with a second analysis for all 137 antiferromagnets in our tests, so it is as sure as the calculated order and structure."}, "notes": ["These values belong to the calculated collinear order, which may well not be the real one, and another order would have others.", "In the calculated order, spins are opposed in half of the Co–Co pairs at 5.53 Å and in half at 6.72 Å. The real crystal's pattern can be another.", "The remaining notes are on the crystal's structure and ground state.", "r²SCAN can choose the wrong magnetic order, or give one to a crystal that really has none."], "caution": "The crystal's structure or ground state is in some doubt; see the notes after the results.", "structure": {"cell": {"a": 5.534, "c": 10.927}, "sites": [["Co", "2a", 0, 0, 0], ["Ga", "2b", 0, 0, 0.5], ["Ga", "2c", 0, 0.5, 0.25], ["Se", "8g", 0.2387, 0.2596, 0.8698]], "relaxed_in": "r²SCAN", "starting_structure": "a calculated one from the Alexandria database"}, "values": {"is_altermagnet": false, "largest_spin_moment_within_a_sphere_μB": 2.36}, "ground_state": {"method": "r²SCAN", "program": "dft", "energy_above_hull_meV_per_atom": 0, "magnetic_order": "antiferromagnetic"}, "notes_on_the_results": {"notes": ["It isn't an altermagnet, since a translation takes one spin's atoms to the other's, which makes the two spins' bands the same at every k-point. None of the orders that were searched is one.", "The remaining notes are on the crystal's structure and ground state.", "Without a U, the gap in r²SCAN of a compound with moments on an open d shell can be several times too narrow."]}}